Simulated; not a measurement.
{"formula": "VSbO4", "space_group": "I4_1md", "property": "band gap", "method": {"name": "HSE06, without phonons or spin–orbit coupling, but for the values that name the coupling", "program": "dft", "known_error": "In our tests on seven magnetic oxides of Ti or V, HSE06's gap was 0.9 to 2.2 eV wider than the measured one."}, "notes": ["The least direct gap is taken within one spin.", "HSE06 can hold up moments and open a false gap in a compound that is really a metal, as many with one d electron or a mixed valence are.", "That is with the moments along c, and is only an estimate, since a magnet's band edges may be other states in the two methods.", "Coordinates of k are in the reciprocal axes of the conventional cell.", "The remaining notes are on the crystal's structure and ground state.", "r²SCAN can choose the wrong magnetic order, or give one to a crystal that really has none."], "caution": "The crystal's structure or ground state is in some doubt; see the notes after the results.", "values": {"band_gap_eV": 1.69, "gap_type": "between opposite spins", "valence_top_at": "zone-boundary point k = (1, 0, 0)", "conduction_bottom_at": "Γ", "least_direct_gap_eV": 2.31, "least_direct_gap_at": "Γ", "band_gap_with_spin_orbit_eV": 1.69}, "structure": {"cell": {"a": 6.517, "c": 6.215}, "sites": [["V", "4a", 0, 0, 0], ["Sb", "4a", 0, 0, 0.4862], ["O", "8b", 0, 0.1923, 0.7371], ["O", "8b", 0, 0.1983, 0.2463]], "relaxed_in": "r²SCAN", "starting_structure": "a calculated one from the Materials Project"}, "ground_state": {"method": "r²SCAN", "program": "dft", "energy_above_hull_meV_per_atom": 0, "band_gap_eV": 0.12, "band_gap_with_spin_orbit_eV": 0.13, "magnetic_order": "ferromagnetic"}, "notes_on_the_results": {"notes": ["The valence top is in the majority spin, and the conduction bottom in the other.", "Spin–orbit coupling doesn't change the gap in r²SCAN on this structure, and so is taken not to change HSE06's.", "The remaining notes are on the crystal's structure and ground state.", "The gap depends on the magnetic order: on the k-points of the final runs in r²SCAN, an order with opposed spins at +2.3 meV per V has a gap about 0.3 eV wider than the given order's."]}, "run_times": {"this_property": ["HSE06 single point (12 atoms, 4×4×4 k-mesh, spin-polarised): 23 s on 16 vCPUs (AMD EPYC)."]}}